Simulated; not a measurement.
{"series": "Selective deposition: HfCp(OMe)₃ [(cyclopentadienyl)trimethoxohafnium] on each surface", "what_changes": "the surface", "about": "These values are gathered from the members' own records, and the series may have further members that aren't given here. A pair of members is compared in the methods that have both. The methods disagree on it if two put it in opposite orders, each by more than any stated margin, and it's otherwise too close to tell if one is within that margin. Signs are counted likewise. A percentage is null where the mean size is within the margin. Agreement between methods doesn't show that they're right.", "quantities": [{"quantity": "the whole molecule's adsorption energy, in eV", "methods_and_checks": ["Plane-wave PAW DFT on slabs in the DFT code. Learned potentials proposed the structures, r²SCAN+rVV10 converged them, and any other method is a single point on those. Energies have no zero-point terms. The fastest of the searched reactions is taken for each member, by transition-state theory at 250 °C and 10 Pa, so its sort can change along the series. No rate can exceed the gas's collisions with a site. A star marks what is bound to the surface, and an amorphous face is one small patch, whose sites may not be typical. A product can fall back until its by-product leaves, or until a further step uses it up, which is assumed to take a second. An H atom that splits off an arriving molecule on a metal is assumed not to return. This method's transition states missed our check against measurements: r²SCAN+rVV10 put 18 of 19, mostly of small molecules on silicon and metals, lower against the gas than experiments do, and was off by 0.38 eV on average (76% of their mean size, or 3.7 decades in a rate at 250 °C), and rev-vdW-DF2 by 0.30 eV (59%). A second check judged r²SCAN+rVV10's mean errors by pass marks that we fixed beforehand. Its measurements are mostly of small molecules, and its desorptions mostly of weakly bound ones, near 200 K. The 55 free-energy barriers to desorption from metals were 22% off, mostly too high, which passes, but is no better than guessing one value for all (rev-vdW-DF2 was 30% off, mostly too low, and misses). Without Au and Ag r²SCAN+rVV10's error is 32%, which would miss. The 31 on bare oxides and graphite were 18% off, which passes (rev-vdW-DF2 was 29% off, and misses). The 20 prefactors of desorption were 1.5 decades off, mostly too high, which only just passes, but is no better than guessing one value for all. The 16 free-energy barriers to a first reaction on metals were 26% off, mostly too low, which misses (rev-vdW-DF2 was 26% off, mostly too low, and misses). The 14 free-energy barriers to a layer's decomposition on metals were 51% off, mostly too high, which misses, and is no better than guessing one value for all (rev-vdW-DF2 was 50% off, and misses). The worst was four times too high, in a perfect layer that left its fragments no free site, and 3 more layers gave no value. The 10 chances that a precursor reacts at a collision were 4.2 decades off, too high in 8, which misses, and is no better than guessing one value for all (rev-vdW-DF2 was 4.0 decades off, too high in 8, and misses). About half of those references are our estimates from the dose that saturates a face, whereas the calculation is for its best site. The 12 chances that H₂ or CH₄ reacts at a collision with a metal were 1.6 decades off, too high in 12, which passes (rev-vdW-DF2 was 1.0 decades off, too high in 10, and passes). The 43 full layers' densities were 27% off, which misses. On metals the outcome was right for 42 of 43 molecules that react on heating, and 18 of 27 that leave whole, which misses. Another 5 of its slowest cases hadn't ended. No rate was checked for a precursor of Mo, Ru or Hf, on a native oxide, or for any precursor on a layer. These are calculated steps on ideal slabs, and no forecast of whether or where a film grows, even where the methods agree. A rule that we built on such steps called 22 of 50 published cases of selective deposition rightly (44%), where always saying “no selectivity” gets 25."], "members": [{"member": "AlN(0001), with NH₂ on three in four of the top Al atoms and NH₃ on the rest", "r²SCAN+rVV10": -0.8, "rev-vdW-DF2": -0.65, "optB88-vdW": -0.92, "HSE06-D3(BJ)": -0.8, "ωB97M-V": -0.88}, {"member": "Cu₂O(100) with 5.6 bridging OH per nm² (a model of copper's native oxide)", "r²SCAN+rVV10": -1.38, "rev-vdW-DF2": -0.92, "optB88-vdW": -1.23, "HSE06-D3(BJ)": -1.32}, {"member": "Si(100)-(2×1), with one H on each dimer atom", "note": "Our H-terminated Si(100) is taken to keep all its H, but a dimer's loss of H₂ costs only 2.2 eV on average in r²SCAN+rVV10. So a hot face has some bare dimers, whose reactions are left out, and can outweigh those that are given.", "r²SCAN+rVV10": -0.55, "rev-vdW-DF2": -0.52, "optB88-vdW": -0.72, "HSE06-D3(BJ)": -0.69, "ωB97M-V": -0.67}, {"member": "TiN(111), with a full layer of O in the places of the next N, and H on one O in three", "note": "The bound molecule comes within 3.0 Å of its periodic image, so its energy includes that contact. Our oxidised TiN ends in a closed, ordered layer, in which each O is bonded to three Ti, with no terminal OH or open Ti. In r²SCAN+rVV10 at 250 °C, eight inhibitors reacted 3 to 26 decades more slowly on it than on our amorphous TiO₂, so a real, disordered oxide on TiN may be far more reactive.", "r²SCAN+rVV10": -1.64, "rev-vdW-DF2": -1.35, "optB88-vdW": -1.67}, {"member": "a disordered RuO₂ layer on Ru(0001), with 3.8 OH per nm² (a model of ruthenium's native oxide)", "note": "The face has rearranged under the bound molecule, in that 2 of its Ru–O bonds parted. The binding includes that, and no barrier to it was searched for. In r²SCAN+rVV10 the sizes of the face's moments grow by 4 μB in all under the bound molecule, and the binding includes that change.", "r²SCAN+rVV10": -2.64, "optB88-vdW": -2.33}, {"member": "amorphous Al₂O₃ with 7.2 OH per nm²", "r²SCAN+rVV10": -2.03, "rev-vdW-DF2": -1.63, "optB88-vdW": -1.97, "HSE06-D3(BJ)": -1.97, "ωB97M-V": -2.1}, {"member": "amorphous HfO₂ with 6.7 OH per nm²", "r²SCAN+rVV10": -2.9, "rev-vdW-DF2": -2.28, "optB88-vdW": -2.66, "HSE06-D3(BJ)": -2.79, "ωB97M-V": -3.03}, {"member": "amorphous SiO₂ with 4.1 OH per nm²", "r²SCAN+rVV10": -1.45, "rev-vdW-DF2": -1.36, "optB88-vdW": -1.67, "HSE06-D3(BJ)": -1.58, "ωB97M-V": -1.44}, {"member": "amorphous Si₃N₄ with 4.3 NH₂ and 4.3 NH per nm²", "r²SCAN+rVV10": -1.32, "rev-vdW-DF2": -1.03, "optB88-vdW": -1.31, "HSE06-D3(BJ)": -1.36, "ωB97M-V": -1.46}, {"member": "amorphous Ta₂O₅ with 4.7 OH per nm²", "note": "The face has rearranged under the bound molecule, in that 2 of its Ta–O bonds parted. The binding includes that, and no barrier to it was searched for.", "r²SCAN+rVV10": -2.38, "rev-vdW-DF2": -1.82, "optB88-vdW": -2.19, "HSE06-D3(BJ)": -2.35, "ωB97M-V": -2.5}, {"member": "amorphous TiO₂ with 4.1 OH per nm²", "r²SCAN+rVV10": -2.39, "rev-vdW-DF2": -1.87, "optB88-vdW": -2.23, "HSE06-D3(BJ)": -2.25, "ωB97M-V": -2.4}, {"member": "amorphous WO₃ with 4.1 OH per nm² (a model of tungsten's native oxide)", "note": "The bound molecule has a bond far longer than in the gas (Hf–O, by 22%), so it's only loosely called whole. D3's coefficients for W switch near these structures, by a step of about 0.13 eV for each such atom, so HSE06-D3(BJ)'s values are less sure.", "r²SCAN+rVV10": -2.02, "rev-vdW-DF2": -1.64, "optB88-vdW": -2.01, "HSE06-D3(BJ)": -1.66, "ωB97M-V": -1.99}, {"member": "bare C54-TiSi₂(001)", "r²SCAN+rVV10": -3.54, "rev-vdW-DF2": -3.27, "optB88-vdW": -3.4}, {"member": "bare Co(0001)", "note": "The bound molecule comes within 2.7 Å of its periodic image, so its energy includes that contact.", "r²SCAN+rVV10": -2.08, "rev-vdW-DF2": -1.53, "optB88-vdW": -1.73}, {"member": "bare Cu(111)", "r²SCAN+rVV10": -1.34, "rev-vdW-DF2": -0.82}, {"member": "bare Mo(110)", "r²SCAN+rVV10": -3.34, "rev-vdW-DF2": -2.9, "optB88-vdW": -3.0}, {"member": "bare Ru(0001)", "r²SCAN+rVV10": -3.01, "rev-vdW-DF2": -2.38, "optB88-vdW": -2.47}, {"member": "bare TiN(100)", "note": "The bound molecule comes within 2.8 Å of its periodic image, so its energy includes that contact.", "r²SCAN+rVV10": -3.41, "rev-vdW-DF2": -2.88, "optB88-vdW": -3.16}, {"member": "bare W(110)", "r²SCAN+rVV10": -3.86, "rev-vdW-DF2": -3.3, "optB88-vdW": -3.37}, {"member": "bare cubic TaN(100), distorted", "note": "Our TaN(100) has only three planes, which may be too few. ", "r²SCAN+rVV10": -4.58, "rev-vdW-DF2": -3.92, "optB88-vdW": -4.18}, {"member": "hydroxylated monoclinic ZrO₂(-111), with 4.5 bridging OH per nm²", "note": "The face has rearranged under the bound molecule, in that 1 of its Zr–O bonds parted. The binding includes that, and no barrier to it was searched for.", "r²SCAN+rVV10": -3.55, "rev-vdW-DF2": -2.98, "optB88-vdW": -3.3, "HSE06-D3(BJ)": -3.74, "ωB97M-V": -3.74}, {"member": "methylated amorphous SiO₂ (a model of SiOCH), with 2.8 Si–CH₃ and 1.4 OH per nm²", "r²SCAN+rVV10": -1.13, "rev-vdW-DF2": -0.92, "optB88-vdW": -1.24, "HSE06-D3(BJ)": -1.13, "ωB97M-V": -1.24}, {"member": "β-Si₃N₄(0001) with 6.0 OH and 6.0 NH per nm²", "r²SCAN+rVV10": -1.26, "optB88-vdW": -1.33, "HSE06-D3(BJ)": -1.21, "ωB97M-V": -1.29}]}, {"quantity": "the energy of the fastest reaction's top, from the reactants, in eV", "methods_and_checks": ["Plane-wave PAW DFT on slabs in the DFT code. Learned potentials proposed the structures, r²SCAN+rVV10 converged them, and any other method is a single point on those. Energies have no zero-point terms. The fastest of the searched reactions is taken for each member, by transition-state theory at 250 °C and 10 Pa, so its sort can change along the series. No rate can exceed the gas's collisions with a site. A star marks what is bound to the surface, and an amorphous face is one small patch, whose sites may not be typical. A product can fall back until its by-product leaves, or until a further step uses it up, which is assumed to take a second. An H atom that splits off an arriving molecule on a metal is assumed not to return. This method's transition states missed our check against measurements: r²SCAN+rVV10 put 18 of 19, mostly of small molecules on silicon and metals, lower against the gas than experiments do, and was off by 0.38 eV on average (76% of their mean size, or 3.7 decades in a rate at 250 °C), and rev-vdW-DF2 by 0.30 eV (59%). A second check judged r²SCAN+rVV10's mean errors by pass marks that we fixed beforehand. Its measurements are mostly of small molecules, and its desorptions mostly of weakly bound ones, near 200 K. The 55 free-energy barriers to desorption from metals were 22% off, mostly too high, which passes, but is no better than guessing one value for all (rev-vdW-DF2 was 30% off, mostly too low, and misses). Without Au and Ag r²SCAN+rVV10's error is 32%, which would miss. The 31 on bare oxides and graphite were 18% off, which passes (rev-vdW-DF2 was 29% off, and misses). The 20 prefactors of desorption were 1.5 decades off, mostly too high, which only just passes, but is no better than guessing one value for all. The 16 free-energy barriers to a first reaction on metals were 26% off, mostly too low, which misses (rev-vdW-DF2 was 26% off, mostly too low, and misses). The 14 free-energy barriers to a layer's decomposition on metals were 51% off, mostly too high, which misses, and is no better than guessing one value for all (rev-vdW-DF2 was 50% off, and misses). The worst was four times too high, in a perfect layer that left its fragments no free site, and 3 more layers gave no value. The 10 chances that a precursor reacts at a collision were 4.2 decades off, too high in 8, which misses, and is no better than guessing one value for all (rev-vdW-DF2 was 4.0 decades off, too high in 8, and misses). About half of those references are our estimates from the dose that saturates a face, whereas the calculation is for its best site. The 12 chances that H₂ or CH₄ reacts at a collision with a metal were 1.6 decades off, too high in 12, which passes (rev-vdW-DF2 was 1.0 decades off, too high in 10, and passes). The 43 full layers' densities were 27% off, which misses. On metals the outcome was right for 42 of 43 molecules that react on heating, and 18 of 27 that leave whole, which misses. Another 5 of its slowest cases hadn't ended. No rate was checked for a precursor of Mo, Ru or Hf, on a native oxide, or for any precursor on a layer. These are calculated steps on ideal slabs, and no forecast of whether or where a film grows, even where the methods agree. A rule that we built on such steps called 22 of 50 published cases of selective deposition rightly (44%), where always saying “no selectivity” gets 25."], "members": [{"member": "AlN(0001), with NH₂ on three in four of the top Al atoms and NH₃ on the rest", "note": "N–H* + HfCp(OMe)₃ → N–Hf(C₅H₅)(OMe)₂* + MeOH. Another proposed path, which might be lower, came to nothing in DFT.", "r²SCAN+rVV10": 0.46, "rev-vdW-DF2": 0.74, "optB88-vdW": 0.39, "HSE06-D3(BJ)": 0.46, "ωB97M-V": 0.41}, {"member": "Cu₂O(100) with 5.6 bridging OH per nm² (a model of copper's native oxide)", "note": "O–H* + HfCp(OMe)₃ → O–Hf(C₅H₅)(OMe)₂* + MeOH.", "r²SCAN+rVV10": -1.13, "rev-vdW-DF2": -0.76, "HSE06-D3(BJ)": -1.11}, {"member": "Si(100)-(2×1), with one H on each dimer atom", "note": "Si–H* + HfCp(OMe)₃ → Si–OMe* + HfH(C₅H₅)(OMe)₂. One of its bonds parts where no saddle was located, so its saddle is that of another stage. In r²SCAN+rVV10 its products lie 0.56 eV above that top, which can matter more to its rate. Our H-terminated Si(100) is taken to keep all its H, but a dimer's loss of H₂ costs only 2.2 eV on average in r²SCAN+rVV10. So a hot face has some bare dimers, whose reactions are left out, and can outweigh those that are given.", "r²SCAN+rVV10": 0.13, "rev-vdW-DF2": 0.13, "optB88-vdW": -0.06, "HSE06-D3(BJ)": 0.0, "ωB97M-V": 0.04}, {"member": "TiN(111), with a full layer of O in the places of the next N, and H on one O in three", "note": "O–H* + HfCp(OMe)₃ → O–Hf(C₅H₅)(OMe)₂* + MeOH, with further changes of bonds. A path with no barrier was found. Bonds other than its own changed too, and the energies include that. The bound molecule comes within 3.0 Å of its periodic image, so its energy includes that contact. Our oxidised TiN ends in a closed, ordered layer, in which each O is bonded to three Ti, with no terminal OH or open Ti. In r²SCAN+rVV10 at 250 °C, eight inhibitors reacted 3 to 26 decades more slowly on it than on our amorphous TiO₂, so a real, disordered oxide on TiN may be far more reactive."}, {"member": "a disordered RuO₂ layer on Ru(0001), with 3.8 OH per nm² (a model of ruthenium's native oxide)", "note": "O–H* + HfCp(OMe)₃ → O–Hf(C₅H₅)(OMe)₂* + MeOH. In r²SCAN+rVV10 its products lie 1.33 eV above that top, which can matter more to its rate. The face has rearranged under the bound molecule, in that 2 of its Ru–O bonds parted. The binding includes that, and no barrier to it was searched for. In r²SCAN+rVV10 the sizes of the face's moments grow by 4 μB in all under the bound molecule, and the binding includes that change.", "r²SCAN+rVV10": -2.49, "rev-vdW-DF2": -1.81, "optB88-vdW": -2.13}, {"member": "amorphous Al₂O₃ with 7.2 OH per nm²", "note": "O–H* + HfCp(OMe)₃ → O–Hf(C₅H₅)(OMe)₂* + MeOH. Its top is that of an earlier step, on the one way that DFT traced back from its path's start, and another way might be lower. In r²SCAN+rVV10 its products lie 0.24 eV above that top, which can matter more to its rate.", "r²SCAN+rVV10": -1.78, "rev-vdW-DF2": -1.47, "optB88-vdW": -1.78, "HSE06-D3(BJ)": -1.7, "ωB97M-V": -1.79}, {"member": "amorphous HfO₂ with 6.7 OH per nm²", "note": "O–H* + HfCp(OMe)₃ → O–Hf(C₅H₅)(OMe)₂* + MeOH. A neighbouring proton served, and at the path's end its group hasn't got the reacting group's own in return. In r²SCAN+rVV10 its products lie 0.58 eV above that top, which can matter more to its rate.", "r²SCAN+rVV10": -2.0, "rev-vdW-DF2": -1.5, "optB88-vdW": -1.86, "HSE06-D3(BJ)": -1.93, "ωB97M-V": -2.05}, {"member": "amorphous SiO₂ with 4.1 OH per nm²", "note": "O–H* + HfCp(OMe)₃ → O–Hf(C₅H₅)(OMe)₂* + MeOH.", "r²SCAN+rVV10": -1.14, "rev-vdW-DF2": -1.0, "optB88-vdW": -1.27, "HSE06-D3(BJ)": -1.17, "ωB97M-V": -1.08}, {"member": "amorphous Si₃N₄ with 4.3 NH₂ and 4.3 NH per nm²", "note": "N–H* + HfCp(OMe)₃ → N–Hf(C₅H₅)(OMe)₂* + MeOH. In r²SCAN+rVV10 its products lie 0.49 eV above that top, which can matter more to its rate.", "r²SCAN+rVV10": -0.62, "rev-vdW-DF2": -0.38, "optB88-vdW": -0.62, "HSE06-D3(BJ)": -0.64, "ωB97M-V": -0.61}, {"member": "amorphous Ta₂O₅ with 4.7 OH per nm²", "note": "O–H* + HfCp(OMe)₃ → O–Hf(C₅H₅)(OMe)₂* + MeOH. In r²SCAN+rVV10 its products lie 0.77 eV above that top, which can matter more to its rate. The face has rearranged under the bound molecule, in that 2 of its Ta–O bonds parted. The binding includes that, and no barrier to it was searched for.", "r²SCAN+rVV10": -1.74, "rev-vdW-DF2": -1.44, "optB88-vdW": -1.75, "HSE06-D3(BJ)": -1.73, "ωB97M-V": -1.75}, {"member": "amorphous WO₃ with 4.1 OH per nm² (a model of tungsten's native oxide)", "note": "O–H* + HfCp(OMe)₃ → O–Hf(C₅H₅)(OMe)₂* + MeOH. A path with no barrier was found. The bound molecule has a bond far longer than in the gas (Hf–O, by 22%), so it's only loosely called whole. D3's coefficients for W switch near these structures, by a step of about 0.13 eV for each such atom, so HSE06-D3(BJ)'s values are less sure."}, {"member": "bare C54-TiSi₂(001)", "note": "HfCp(OMe)₃ → C₈H₁₃HfO₃* + H*, by C–H scission.", "r²SCAN+rVV10": -2.57, "rev-vdW-DF2": -2.36, "optB88-vdW": -2.45}, {"member": "bare Co(0001)", "note": "HfCp(OMe)₃ → C₈H₁₃HfO₃* + H*, by C–H scission. The bound molecule comes within 2.7 Å of its periodic image, so its energy includes that contact.", "r²SCAN+rVV10": -1.32, "rev-vdW-DF2": -0.91}, {"member": "bare Cu(111)", "note": "HfCp(OMe)₃ → Hf(OMe)₃* + C₅H₅*. Another reaction is quicker, but mostly turns back (HfCp(OMe)₃ → Hf(C₅H₅)(OMe)₂* + OMe*).", "r²SCAN+rVV10": -0.57, "rev-vdW-DF2": -0.03, "optB88-vdW": -0.21}, {"member": "bare Mo(110)", "note": "HfCp(OMe)₃ → C₈H₁₃HfO₃* + H*, by C–H scission.", "r²SCAN+rVV10": -2.9, "rev-vdW-DF2": -2.45, "optB88-vdW": -2.3}, {"member": "bare Ru(0001)", "note": "HfCp(OMe)₃ → C₈H₁₃HfO₃* + H*, by C–H scission.", "r²SCAN+rVV10": -2.48, "rev-vdW-DF2": -1.84, "optB88-vdW": -1.82}, {"member": "bare TiN(100)", "note": "HfCp(OMe)₃ → Hf(C₅H₅)(OMe)₂* + OMe*. Another reaction is quicker, but mostly turns back (HfCp(OMe)₃ → C₈H₁₃HfO₃* + H*, by C–H scission, with the H going to the face's N). The bound molecule comes within 2.8 Å of its periodic image, so its energy includes that contact.", "rev-vdW-DF2": -1.55, "optB88-vdW": -1.82}, {"member": "bare W(110)", "note": "HfCp(OMe)₃ → HfC₈H₁₂O₃* + H* + H*, in which further bonds part too. Bonds other than its own changed too, and the energies include that.", "r²SCAN+rVV10": -3.29, "rev-vdW-DF2": -2.67, "optB88-vdW": -2.44}, {"member": "bare cubic TaN(100), distorted", "note": "HfCp(OMe)₃ → C₈H₁₃HfO₃* + H*, by C–H scission, on the face's metal atoms. Its top is the highest structure on the lowest way through all that DFT's search calculated, and may be no true saddle. Our TaN(100) has only three planes, which may be too few. ", "r²SCAN+rVV10": -3.43, "rev-vdW-DF2": -2.82, "optB88-vdW": -2.95}, {"member": "hydroxylated monoclinic ZrO₂(-111), with 4.5 bridging OH per nm²", "note": "O–H* + HfCp(OMe)₃ → O–Hf(OMe)₃* + CpH. The face has rearranged under the bound molecule, in that 1 of its Zr–O bonds parted. The binding includes that, and no barrier to it was searched for.", "r²SCAN+rVV10": -2.66, "rev-vdW-DF2": -2.24, "optB88-vdW": -2.58, "HSE06-D3(BJ)": -2.91, "ωB97M-V": -2.61}, {"member": "methylated amorphous SiO₂ (a model of SiOCH), with 2.8 Si–CH₃ and 1.4 OH per nm²", "note": "O–H* + HfCp(OMe)₃ → O–Hf(C₅H₅)(OMe)₂* + MeOH.", "r²SCAN+rVV10": -0.84, "rev-vdW-DF2": -0.67, "optB88-vdW": -1.01, "HSE06-D3(BJ)": -0.84, "ωB97M-V": -0.83}, {"member": "β-Si₃N₄(0001) with 6.0 OH and 6.0 NH per nm²", "note": "O–H* + HfCp(OMe)₃ → O–Hf(C₅H₅)(OMe)₂* + MeOH.", "r²SCAN+rVV10": -0.96, "rev-vdW-DF2": -0.72, "optB88-vdW": -1.04, "HSE06-D3(BJ)": -0.92, "ωB97M-V": -0.98}]}, {"quantity": "the fastest reaction's barrier from the bound molecule, in eV"}, {"quantity": "the fastest reaction's effective free-energy barrier G at 250 °C and 10 Pa, in eV, such that its rate for a site is (kT/h) exp(−G/kT)"}]}